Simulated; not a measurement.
{"formula": "C12H16N4O6S", "space_group": "P2_1", "property": "relaxed structure and formation energy", "method": {"name": "r²SCAN+rVV10", "program": "dft", "known_error": "On molecular and organic crystals with hydrogen in our tests, none with a Hubbard U, it put 14 formation energies 0.1 eV per atom below their measured enthalpies, and made volumes 5% too small, on average. Its competing phases and elements may have used any of our builds. Put on one zero, their energies agreed within 0.13 meV per atom in nine of ten, but about one magnetic run in fifty ended in another state."}, "notes": ["The hull is built from a list of measured and predicted phases of these elements, in the same method. Most of those were relaxed by a learned potential and then loosely by DFT, which in a few left the potential's cell as it was.", "The formation energy leaves out zero-point energy, which matters with so much hydrogen.", "The cohesive energy is relative to free atoms, and not to free molecules.", "An organic compound can lie far above the hull and still keep, since its bonds change only over high barriers.", "The groups are judged by their atoms' distances, and leave out bonds to metals.", "A label such as C1 counts that element's sites, in the structure's order.", "The formation energy is relative to graphite, H₂ molecules, O₂ molecules, N₂ molecules and orthorhombic S₈.", "Our list of phases has no other structure of this formula, so none was compared.", "In a crystal of molecules, the gap in r²SCAN+rVV10 was typically 35 to 45% narrower than by G₀W₀ in our tests."], "values": {"formation_energy_eV_per_atom": -0.364, "energy_above_hull_meV_per_atom": 217, "cohesive_energy_eV_per_atom": 4.7, "band_gap_eV": 3.56, "gap_is_direct": false, "least_direct_gap_eV": 3.59, "density_g_per_cm3": 1.69, "volume_Å3_per_atom": 8.7, "magnetic_order": "none", "covalent_groups_of_non_metals_per_formula_unit": {"C12H14N4O5S": 1, "H2O": 1}, "dimensions_of_bonding": 0, "is_polar": true, "nearest_neighbours_Å": {"H–O": 0.98, "C–H": 1.08, "C–O": 1.24, "C–N": 1.31, "C–S": 1.74}, "neighbours": {"C1, C3 and C10": "1 H at 1.09 to 1.10 Å, 1 O at 1.40 to 1.45 Å and 2 C at 1.51 to 1.54 Å", "C2": "2 H at 1.09 Å (110° apart), 1 N at 1.47 Å and 1 C at 1.52 Å (N–C–C 107°)", "C4": "2 N at 1.31 and 1.37 Å (125° apart) and 1 S at 1.74 Å", "C5": "2 H at 1.09 Å (110° apart), 1 C at 1.52 Å and 1 S at 1.82 Å (C–C–S 106°)", "C6": "2 N at 1.35 and 1.37 Å and 1 C at 1.39 Å", "C7": "2 H at 1.09 and 1.10 Å (109° apart), 1 O at 1.42 Å and 1 C at 1.51 Å (O–C–C 112°)", "C8": "1 O at 1.24 Å, 1 N at 1.40 Å and 1 C at 1.42 Å", "C9": "1 H at 1.10 Å, 1 O at 1.41 Å, 1 N at 1.44 Å and 1 C at 1.53 Å", "C11": "1 N at 1.38 Å and 2 C at 1.39 and 1.42 Å", "C12": "1 H at 1.08 Å and 2 N at 1.31 and 1.37 Å (N–C–N 114°)", "H1, H4, H6, H7, H8, H9, H10, H11, H12, H14 and H15": "1 C at 1.08 to 1.10 Å", "H2 and H3": "1 O at 0.99 Å, facing 1 O at 1.70 Å (O–H···O 163 to 167°)", "H5": "1 O at 0.98 Å, facing 1 N at 2.05 Å (O–H···N 160°)", "H13 and H16": "1 O at 0.98 Å, facing 1 O at 1.80 to 1.81 Å (O–H···O 154 to 167°)", "O1, O2 and O3": "1 H at 0.98 to 0.99 Å and 1 C at 1.40 to 1.42 Å", "O4": "1 C at 1.24 Å", "O5": "2 C at 1.41 and 1.45 Å (109° apart)", "O6": "2 H at 0.98 Å (109° apart)", "N1 and N4": "2 C at 1.31 to 1.38 Å (104 to 112° apart)", "N2 and N3": "3 C at 1.37 to 1.47 Å", "S": "2 C at 1.74 and 1.82 Å (92° apart)"}, "lowest_mixture_of_other_formulas": [{"formula": "(NH4)2SO4", "space_group": "Pna2_1", "share_of_atoms": 0.288, "formation_energy_eV_per_atom": -0.92, "structure_is_from": "the Materials Project"}, {"formula": "C", "share_of_atoms": 0.282}, {"formula": "(NH4)2CO3·H2O", "space_group": "Pnma", "share_of_atoms": 0.218, "formation_energy_eV_per_atom": -0.855, "structure_is_from": "OQMD"}, {"formula": "NH4CH2O2N", "space_group": "Ibam", "share_of_atoms": 0.141, "formation_energy_eV_per_atom": -0.731, "structure_is_from": "the Materials Project"}, {"formula": "(NH4)2S", "space_group": "Fm-3m", "share_of_atoms": 0.07, "formation_energy_eV_per_atom": -0.377, "structure_is_from": "OQMD"}], "energy_above_that_mixture_meV_per_atom": 217}, "structure": {"cell": {"a": 4.865, "b": 21.516, "c": 6.654, "beta": 103.14}, "sites": [["C", "2a", 0.0121, 0, 0.3436], ["C", "2a", 0.0118, 0.2262, 0.1189], ["C", "2a", 0.0171, 0.5673, 0.7355], ["C", "2a", 0.0638, 0.3352, 0.0642], ["C", "2a", 0.0649, 0.7544, 0.6916], ["C", "2a", 0.2669, 0.3738, 0.8265], ["C", "2a", 0.2548, 0.5625, 0.122], ["C", "2a", 0.2911, 0.2619, 0.8708], ["C", "2a", 0.298, 0.4818, 0.6818], ["C", "2a", 0.2913, 0.5659, 0.9028], ["C", "2a", 0.3617, 0.3164, 0.7729], ["C", "2a", 0.495, 0.3825, 0.5788], ["H", "2a", 0.1111, 0.2512, 0.4422], ["H", "2a", 0.1495, 0.1263, 0.476], ["H", "2a", 0.0776, 0.0054, 0.6465], ["H", "2a", 0.1029, 0.9724, 0.2369], ["H", "2a", 0.142, 0.4733, 0.0996], ["H", "2a", 0.1632, 0.0802, 0.2009], ["H", "2a", 0.1672, 0.1895, 0.1629], ["H", "2a", 0.1731, 0.7083, 0.9914], ["H", "2a", 0.1512, 0.6048, 0.1586], ["H", "2a", 0.2528, 0.7337, 0.6569], ["H", "2a", 0.3785, 0.4977, 0.5492], ["H", "2a", 0.4197, 0.6069, 0.8873], ["H", "2a", 0.3537, 0.6408, 0.5122], ["H", "2a", 0.4627, 0.5589, 0.2276], ["H", "2a", 0.4132, 0.9064, 0.5328], ["H", "2a", 0.4814, 0.1817, 0.6214], ["O", "2a", 0.0411, 0.6087, 0.5745], ["O", "2a", 0.0783, 0.5121, 0.1503], ["O", "2a", 0.1797, 0.9919, 0.5421], ["O", "2a", 0.3457, 0.207, 0.8395], ["O", "2a", 0.4417, 0.5103, 0.8672], ["O", "2a", 0.4669, 0.161, 0.4885], ["N", "2a", 0.1275, 0.386, 0.9756], ["N", "2a", 0.1356, 0.2762, 0.0184], ["N", "2a", 0.3522, 0.4159, 0.6987], ["N", "2a", 0.507, 0.3228, 0.619], ["S", "2a", 0.1343, 0.8364, 0.7494]], "relaxed_in": "r²SCAN+rVV10", "before_relaxation": {"source": "a measured one from the Crystallography Open Database", "space_group": "P2_1", "cell": {"a": 4.963, "b": 21.935, "c": 6.792, "beta": 101.1}, "sites": [["C", "2a", 0.0065, 0, 0.3328], ["C", "2a", 0.0104, 0.2287, 0.1183], ["C", "2a", 0.0289, 0.5649, 0.7474], ["C", "2a", 0.0496, 0.3351, 0.0539], ["C", "2a", 0.0725, 0.7564, 0.7011], ["C", "2a", 0.2524, 0.3735, 0.8187], ["C", "2a", 0.2592, 0.5577, 0.1203], ["C", "2a", 0.2819, 0.2637, 0.8666], ["C", "2a", 0.2927, 0.4803, 0.6831], ["C", "2a", 0.2956, 0.5614, 0.9053], ["C", "2a", 0.3471, 0.3173, 0.7672], ["C", "2a", 0.4826, 0.3822, 0.5761], ["H", "2a", 0.08, 0.2567, 0.421], ["H", "2a", 0.084, 0.1207, 0.457], ["H", "2a", 0.085, 0.006, 0.603], ["H", "2a", 0.086, 0.9764, 0.244], ["H", "2a", 0.109, 0.4757, 0.113], ["H", "2a", 0.121, 0.0803, 0.188], ["H", "2a", 0.143, 0.2016, 0.148], ["H", "2a", 0.151, 0.7126, 0.976], ["H", "2a", 0.19, 0.5947, 0.17], ["H", "2a", 0.225, 0.739, 0.661], ["H", "2a", 0.351, 0.4939, 0.571], ["H", "2a", 0.402, 0.5944, 0.889], ["H", "2a", 0.402, 0.6407, 0.519], ["H", "2a", 0.432, 0.5557, 0.211], ["H", "2a", 0.435, 0.9012, 0.526], ["H", "2a", 0.459, 0.1765, 0.59], ["O", "2a", 0.0669, 0.6064, 0.5937], ["O", "2a", 0.0797, 0.5106, 0.1536], ["O", "2a", 0.1713, 0.9934, 0.5246], ["O", "2a", 0.3423, 0.2103, 0.8392], ["O", "2a", 0.4349, 0.5065, 0.8624], ["O", "2a", 0.4432, 0.1572, 0.4882], ["N", "2a", 0.1093, 0.3852, 0.9663], ["N", "2a", 0.1254, 0.2776, 0.0108], ["N", "2a", 0.3378, 0.4147, 0.6944], ["N", "2a", 0.4933, 0.3237, 0.6146], ["S", "2a", 0.148, 0.8364, 0.7602]]}}, "measured": ["Measured at an unlisted temperature: a = 4.963 Å, b = 21.935 Å, c = 6.792 Å and β = 101.10° (Liaw et al., Acta Crystallographica C, 1994; COD 2009727). The relaxed volume is 6.5% smaller. In the measured cell, the relaxed fractional coordinates put every atom but H within 0.17 Å of its measured place, and every H within 0.35 Å. A measured place of H is often rough, above all where it was found with X-rays, which hardly see H and put it too near the atom that it is bonded to."], "notes_on_the_results": {"notes": ["DFT reaches this structure both by itself and after a learned potential has taken the relaxation's first steps. No distortion of lower symmetry was looked for, except any that an order of spins or orbitals brings, so the crystal may be unstable against one.", "Its volume ends 7% smaller than in the measured structure from which it began. The calculation leaves out thermal and zero-point expansion.", "The strongest bonds, judged by their lengths, form separate C₁₂H₁₄O₅N₄S and H₂O groups, and the shortest contact between those is H–O at 1.70 Å. That joins two of one kind of part, and not parts of different kinds. Between atoms other than H it is O–O at 2.66 Å.", "No moments survive from a start with parallel spins.", "The band gap is indirect, from a point near k = (0.22, 0.06, 0.24) to the zone-boundary point k = (0.5, 0, −0.5). The least direct gap lies at a point near k = (0.25, 0.12, 0.24). Here k is in the reciprocal axes of the conventional cell."]}, "run_times": {"relaxation_and_ground_state": ["The learned potential PET-MAD, first guess at the structure, which DFT may not use (78 atoms): 84 s on 4 vCPUs (AMD EPYC).", "r²SCAN+rVV10 single point, 2 runs (78 atoms, spin-polarised): 22 s (18 k-points) and 27 s (16 k-points) on 16 vCPUs (AMD EPYC).", "r²SCAN+rVV10 relaxation, 5 runs (78 atoms): from 15 s (20 k-points, 2 steps) to 75 s (56 k-points, 2 steps) on 16 vCPUs, summing to 3.0 min.", "r²SCAN+rVV10 single point with band energies, 3 runs (78 atoms, 20 k-points): from 26 s (bands at 30 k-points) to 96 s (bands at 68 k-points) on 16 vCPUs, summing to 3.0 min.", "Together these used 1.9 vCPU-hours."]}}